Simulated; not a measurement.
{"formula": "Zr2CuSi4", "space_group": "Cmcm", "property": "Seebeck coefficient against doping and temperature", "of": {"carriers": "electrons"}, "method": {"name": "Boltzmann equation at a constant relaxation time, on HSE06's bands with spin–orbit coupling, as our own script fitted them to its levels and r²SCAN's", "program": "The DFT code and BoltzTraP2 26.3.1", "known_error": "In our tests on five undoped semimetals at 300 K, it had the wrong sign in two, and missed the measured coefficients by 8 to 79 μV/K, while it gave another, Fe₂VAl, a false gap of about 1 eV. In later tests with the DFT code on ScAs and WSi₂, whose bands overlap by over 1 eV, it had the right signs, and missed their small coefficients by up to 7 μV/K. Our only test on a doped crystal whose bands overlap by over 0.1 eV in r²SCAN was Cu₃SbSe₄, which is really a semiconductor, and there it missed measured coefficients by up to 370 μV/K."}, "notes": ["Each mass is that of one parabolic band with as many electrons and the same conductivity or Seebeck coefficient. Those are of the electrons alone, and count the undoped crystal's own among them.", "The values without an axis are for grains of all orientations side by side.", "While one sign of carrier conducts, the coefficient depends on how the relaxation time changes with energy, and not on its length. The second set of values has scattering in proportion to the density of states, which in doped crystals missed measurements by more, nearly always falling short, and sometimes had the wrong sign. Among undoped semimetals it had the measured sign in CoSi, NbP, NbAs, TaAs and ScAs, but on r²SCAN's bands not in Fe₂VAl.", "Doping only moves the Fermi level in the static crystal's bands, which is crude at 10²¹ per cm³. Phonon drag and polarons are left out, and whether the crystal can be so doped or so heated isn't calculated."], "caution": "Some of these results are doubtful; see the notes after them.", "structure": {"cell": {"a": 3.692, "b": 32.987, "c": 3.678}, "sites": [["Zr", "4c", 0, 0.047, 0.25], ["Zr", "4c", 0, 0.3232, 0.25], ["Cu", "4c", 0, 0.75, 0.25], ["Si", "4c", 0, 0.2043, 0.25], ["Si", "4c", 0, 0.4765, 0.25], ["Si", "4c", 0, 0.6125, 0.25], ["Si", "4c", 0, 0.8872, 0.25]], "relaxed_in": "r²SCAN", "starting_structure": "a calculated one from the Materials Project"}, "values": {"seebeck_coefficient_microvolt_per_K": null}, "ground_state": {"method": "r²SCAN", "program": "dft", "energy_above_hull_meV_per_atom": 6, "magnetic_order": "none"}, "notes_on_the_results": {"notes": ["The interpolation misses further points by about 14 meV, which is more than our check allows. So the figures are only a guide, and aren't counted as this crystal's values.", "The bands are r²SCAN's, corrected by a fit to HSE06's own levels at 51 k-points. Near the edges the fit misses a point that is left out of it by about 11 meV, on average.", "The bands have an overlap of 3.36 eV, against an overlap of 2.66 eV in r²SCAN with spin–orbit coupling. A narrow gap or an overlap can change much with the method, and these results with it.", "Within 0.3 eV of their bottom, the conduction bands have minima at a point near k = (0.47, 0.32, 0.5) (one valley). Here k is in the reciprocal axes of the conventional cell. Valleys with a barrier of under 15 meV between them count as one.", "BoltzTraP2 interpolated the bands from 761 k-points that symmetry leaves distinct, and misses further points in and around the overlap by about 14 meV.", "If the real crystal has a gap, even HSE06 may leave it too narrow or closed, since the structure was relaxed without one, which can move the bonds that set it.", "The undoped crystal's own electrons and holes change the coefficient by 10 μV/K or more up to 10²⁰ per cm³ at 300 K, up to 10²¹ at 600 K and up to 10²¹ at 900 K, and the second set's often at heavier doping and lower temperature too. Those values, of which some even have their sign reversed, hang on the overlap, and on giving electrons and holes the same relaxation time.", "The undoped values hang on the overlap, and the coefficient above all on the assumption that electrons and holes have the same relaxation time. At 300, 600 and 900 K the two sets disagree even in its sign, so the bands alone don't settle it.", "No doping that was calculated gives the coefficient the carriers' own sign, so they have no power factor."]}, "run_times": {"this_property": ["r²SCAN+SOC single point with band energies, 13 runs (14 atoms, 252 k-points): from 30 s (bands at 9 k-points) to 62 s (bands at 105 k-points) on 16 vCPUs (AMD EPYC), summing to 11 min.", "Gaussian-process model of a hybrid's correction to the bands, 4 runs: 1 s each on 4 vCPUs (Intel Xeon), summing to 4 s.", "HSE06+SOC single point with band energies, 3 runs (14 atoms, 25 k-points, light settings): from 11 min (bands at 12 k-points) to 17 min (bands at 18 k-points) on 16 vCPUs (AMD EPYC), summing to 41 min.", "BoltzTraP2, band interpolation and Boltzmann transport (14 atoms, 30 bands, 761 irreducible k-points): 27 s on 4 vCPUs (Intel Xeon).", "BoltzTraP2, band interpolation and search for valleys (14 atoms, 30 bands, 761 irreducible k-points): 16 s on 4 vCPUs (Intel Xeon).", "Together these used 14 vCPU-hours."]}}